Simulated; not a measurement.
{"material": "amorphous SiO₂/largely crystalline HfO₂ with an oxide layer of 75% Zr and 25% Sr", "family": "dipole layers between amorphous silica and largely crystalline hafnia", "design": {"dopant": "Sr", "codopant": "Zr", "share": 75}, "added_cations_1e14_per_cm2": {"Sr": 1.81, "Zr": 5.44}, "method": "Learned potentials made this structure. NEP89 quenched the two films, and PET-MAD relaxed them, and then, with every mass set to 25 u, melted the middle of the stack at 5000 K, held it at 3200 K for 4.5 ps, cooled it to 1400 K in 9 ps and then to 100 K, and relaxed it. r²SCAN at 500 eV (PAW, Γ point, dipole correction) then relaxed it for up to 12 steps, towards 0.12 eV/Å. Atoms tagged 0 stayed where the potentials put them, and those tagged 2 moved as one body. The undoped stacks' and crystalline oxides' values were calculated beforehand in the DFT code, with the same PAW files. A threshold shift is the vacuum step of a blank, which is the same stack with a layer of HfO₂, less this stack's.", "check_against_measurements": "This method missed its check: for six elements, differences between mean shifts were 0.32 V off, where 0.25 was allowed and predicting no change gives 0.44. That supports a large change's direction, and not its size. The other quantities are unchecked. Measured with Sr alone, in other stacks: the most negative of five caps of unknown dose (Kirsch et al., Applied Physics Letters, 2008), whose shifts were 0.25 to 0.6 V in size (Sivasubramani et al., VLSI Symposium 2007). No measured shift was compared for Zr.", "limits": "There is no silicon channel, gate metal or fixed charge, and the layer was put at the interface by hand. The potentials have no explicit long-range electrostatics. PET-MAD's energies favour large dipoles more than r²SCAN's do, so it probably exaggerates differences between layers. The slab's free faces can set its gap. The melt's height is fixed by an assumed volume for each oxide, which the added thickness mostly repeats.", "note": "This is one small glass. Its step scatters from glass to glass by 0.6 to 1.2 V, depending on the layer, so only the mean of many is a prediction. A state's shares are as the DFT code divides it among the atoms, and another division would give other shares.", "zero_of_the_shifts": "The blank only adds HfO₂ to HfO₂, which should shift nothing, yet its vacuum step lies 0.26 ± 0.05 V from that of the stack with no layer, for an unknown cause. So the zero of these shifts is unsure by about that much, and those from the blank were mostly more negative than the measured ones.", "threshold_shift_of_all_cells_V": {"mean": -0.429, "standard_error": 0.064, "cells": 127, "mean_from_the_stack_with_no_layer": -0.161}, "r2SCAN": {"vacuum_step_hafnia_less_silica_eV": -0.364, "slab_gap_eV": 4.137, "highest_filled_state_shares": {"O": 0.94, "Si": 0.0, "Hf": 0.05, "Zr": 0.0, "Sr": 0.0}, "lowest_empty_state_shares": {"O": 0.63, "Si": 0.15, "Hf": 0.06, "Zr": 0.12, "Sr": 0.05}, "threshold_shift_V": -1.276, "largest_force_left_eV_per_angstrom": 0.081, "dopants": {"Sr": {"effective_coordination_number": 5.42, "oxygen_bond_angstrom": 2.539, "share_of_its_oxygens_on_Si": 0.8, "share_of_its_oxygens_on_Hf": 0.0}, "Zr": {"effective_coordination_number": 4.88, "oxygen_bond_angstrom": 2.058, "share_of_its_oxygens_on_Si": 0.56, "share_of_its_oxygens_on_Hf": 0.41}}, "Si_O_Si_bridges": 38, "oxygens_on_one_Si": 20, "O_O_bonds": 0}, "HSE06_on_that_structure": {"vacuum_step_hafnia_less_silica_eV": -0.445, "slab_gap_eV": 5.144}, "structure_from_the_learned_potentials": {"cell_angstrom": [10.5, 10.5, 29.0], "elements": "O O Si O Si O Si O O O O Si O Si O O Si O O O O O O Si O O O O Si O O O Si Si Si O O Si O O Si O Si O O Si Si O O Si O Si Si O Si Si O O O O O O O O O O O Si O O Si Si O O Hf Hf O O O Hf Hf O O O O Hf Hf O Hf O Hf Hf O O O O O O O Hf Hf O O O O O O O O O Hf Hf O O O Hf Hf O O Hf O Hf O O O O Hf O Hf Hf O Hf Hf O O O O O Hf O Hf O O O O Zr Zr O O Sr O O O Zr Sr O Zr O O O Zr Zr O O O O", "tags": "0000110011101101010100000011000010000101101100111010111101000110010010101112212211121221222121112122111121111221121212222122211122211222121212211111111111111111111111", "positions_angstrom": [[2.664, 7.051, 7.382], [5.564, 3.476, 7.854], [6.219, 0.589, 6.884], [2.446, 10.055, 8.794], [4.669, 4.331, 11.818], [5.639, 0.794, 10.228], [6.163, 3.412, 6.353], [1.375, 8.033, 5.349], [6.308, 0.105, 12.714], [6.7, 6.755, 9.92], [2.029, 9.118, 14.172], [8.824, 4.387, 7.171], [5.074, 5.897, 11.67], [7.038, 3.978, 13.728], [7.292, 1.156, 7.996], [0.366, 6.113, 11.862], [5.41, 6.345, 5.86], [4.035, 7.181, 9.675], [6.736, 7.254, 5.55], [9.661, 8.531, 11.742], [0.376, 8.959, 7.601], [8.032, 5.595, 7.851], [9.531, 3.603, 8.411], [0.558, 3.048, 8.433], [3.46, 4.846, 8.432], [6.916, 9.828, 6.149], [7.309, 5.583, 13.574], [7.493, 9.886, 10.33], [0.179, 8.973, 6.002], [4.008, 6.889, 5.166], [3.392, 2.081, 8.454], [5.607, 4.732, 5.536], [3.153, 7.909, 14.264], [7.649, 8.38, 6.341], [3.836, 6.4, 8.309], [9.908, 4.815, 6.03], [5.872, 1.86, 5.886], [1.079, 10.126, 14.999], [5.21, 6.528, 7.458], [1.063, 7.976, 9.964], [10.296, 6.05, 16.432], [7.77, 8.082, 7.951], [5.307, 7.111, 10.668], [9.278, 6.666, 9.865], [9.162, 8.438, 5.703], [3.307, 0.58, 7.831], [7.956, 6.811, 8.918], [10.271, 1.138, 12.518], [1.968, 3.078, 16.698], [0.934, 4.253, 5.925], [2.81, 6.997, 12.968], [4.21, 3.451, 8.717], [7.185, 0.954, 9.607], [8.307, 1.732, 10.42], [1.026, 9.307, 9.028], [6.069, 10.042, 11.248], [0.987, 2.714, 5.303], [4.493, 3.532, 10.358], [1.383, 4.032, 7.454], [1.86, 5.415, 5.292], [4.829, 0.07, 7.58], [0.966, 3.023, 9.965], [0.128, 10.382, 9.844], [2.594, 0.757, 6.376], [7.766, 3.491, 6.372], [5.355, 8.611, 11.281], [0.278, 0.039, 5.496], [2.464, 6.873, 5.762], [4.126, 0.869, 15.07], [0.528, 1.597, 7.685], [10.388, 7.34, 10.925], [1.073, 1.298, 6.155], [9.997, 4.924, 17.665], [0.487, 5.351, 15.118], [8.276, 8.717, 19.67], [2.497, 8.694, 23.414], [1.026, 8.697, 22.02], [4.654, 2.13, 17.682], [8.997, 8.705, 21.813], [2.499, 1.692, 23.413], [2.628, 6.902, 17.502], [2.73, 0.58, 18.556], [9.964, 3.473, 20.035], [1.351, 10.445, 23.834], [9.308, 9.51, 17.997], [2.498, 5.19, 23.411], [10.414, 3.443, 22.298], [1.787, 5.42, 18.856], [7.751, 5.196, 23.398], [3.796, 6.943, 23.784], [5.161, 6.944, 22.308], [4.019, 1.749, 19.632], [3.795, 10.443, 23.789], [7.416, 9.119, 15.02], [10.114, 7.068, 20.172], [6.082, 6.656, 16.226], [8.998, 1.694, 21.816], [2.256, 8.446, 19.036], [1.03, 5.193, 22.015], [5.159, 10.444, 22.31], [9.245, 5.452, 19.623], [0.207, 1.522, 18.331], [4.896, 0.028, 20.198], [4.74, 6.784, 20.143], [3.743, 8.698, 21.828], [8.871, 6.651, 16.014], [9.203, 1.827, 15.762], [4.953, 3.48, 20.194], [2.868, 6.869, 15.483], [6.273, 8.696, 22.014], [5.162, 3.443, 22.308], [5.963, 6.433, 18.162], [10.442, 10.364, 20.222], [6.275, 1.692, 22.021], [6.709, 4.521, 17.988], [10.416, 6.945, 22.296], [0.972, 9.941, 18.54], [9.048, 6.948, 23.766], [6.605, 10.442, 23.832], [7.75, 8.696, 23.4], [9.001, 5.196, 21.813], [5.687, 10.247, 14.609], [1.351, 3.444, 23.834], [9.046, 10.447, 23.776], [3.747, 1.691, 21.827], [2.443, 3.103, 19.668], [0.938, 3.445, 18.337], [6.66, 0.779, 16.055], [7.753, 1.693, 23.404], [10.413, 10.447, 22.301], [3.795, 3.44, 23.784], [4.343, 8.71, 19.529], [9.079, 1.433, 19.66], [6.275, 5.196, 22.014], [6.606, 3.448, 23.829], [1.353, 6.942, 23.829], [7.688, 6.552, 19.382], [9.046, 3.446, 23.769], [3.506, 4.907, 19.786], [3.747, 5.19, 21.827], [6.509, 2.802, 17.064], [1.029, 1.696, 22.019], [6.607, 6.946, 23.827], [8.434, 3.23, 13.294], [1.624, 10.115, 16.551], [8.539, 0.032, 16.3], [9.367, 10.468, 11.288], [6.389, 8.515, 18.934], [7.783, 0.007, 20.16], [9.464, 3.982, 11.127], [4.304, 8.019, 17.674], [10.002, 9.853, 14.975], [4.135, 5.453, 17.982], [2.932, 1.369, 16.538], [2.17, 2.101, 11.803], [4.65, 8.547, 14.323], [1.624, 5.436, 13.411], [0.677, 7.234, 17.061], [7.904, 1.848, 18.13], [1.419, 1.2, 14.621], [10.137, 2.346, 14.131], [7.341, 7.078, 14.928], [5.888, 3.597, 12.59], [6.563, 3.519, 15.19], [0.726, 3.642, 12.983], [3.254, 4.209, 12.598]]}, "structure_after_r2SCAN": {"cell_angstrom": [10.5, 10.5, 29.0], "elements": "O O Si O Si O Si O O O O Si O Si O O Si O O O O O O Si O O O O Si O O O Si Si Si O O Si O O Si O Si O O Si Si O O Si O Si Si O Si Si O O O O O O O O O O O Si O O Si Si O O Hf Hf O O O Hf Hf O O O O Hf Hf O Hf O Hf Hf O O O O O O O Hf Hf O O O O O O O O O Hf Hf O O O Hf Hf O O Hf O Hf O O O O Hf O Hf Hf O Hf Hf O O O O O Hf O Hf O O O O Zr Zr O O Sr O O O Zr Sr O Zr O O O Zr Zr O O O O", "tags": "0000110011101101010100000011000010000101101100111010111101000110010010101112212211121221222121112122111121111221121212222122211122211222121212211111111111111111111111", "positions_angstrom": [[2.664, 7.051, 7.382], [5.564, 3.476, 7.854], [6.219, 0.589, 6.884], [2.446, 10.055, 8.794], [4.822, 4.246, 11.795], [5.707, 0.719, 10.244], [6.163, 3.412, 6.353], [1.375, 8.033, 5.349], [6.67, -0.071, 12.597], [6.699, 6.709, 9.867], [1.99, 9.017, 13.759], [8.824, 4.387, 7.171], [5.188, 5.812, 11.635], [7.214, 4.001, 13.614], [7.292, 1.156, 7.996], [0.366, 6.176, 11.863], [5.41, 6.345, 5.86], [4.042, 7.151, 9.686], [6.736, 7.254, 5.55], [9.654, 8.598, 11.765], [0.376, 8.959, 7.601], [8.032, 5.595, 7.851], [9.531, 3.603, 8.411], [0.558, 3.048, 8.433], [3.46, 4.846, 8.432], [6.916, 9.828, 6.149], [7.441, 5.595, 13.308], [7.614, 9.855, 10.179], [0.179, 8.973, 6.002], [4.008, 6.889, 5.166], [3.392, 2.081, 8.454], [5.607, 4.732, 5.536], [3.178, 7.862, 13.833], [7.649, 8.38, 6.341], [3.836, 6.4, 8.309], [9.908, 4.815, 6.03], [5.872, 1.86, 5.886], [1.072, 10.036, 14.628], [5.21, 6.528, 7.458], [1.049, 8.025, 9.969], [10.36, 5.744, 16.164], [7.77, 8.082, 7.951], [5.332, 7.047, 10.651], [9.284, 6.72, 9.868], [9.162, 8.438, 5.703], [3.307, 0.58, 7.831], [7.976, 6.814, 8.915], [10.317, 1.341, 12.496], [1.891, 2.869, 16.323], [0.934, 4.253, 5.925], [2.927, 6.99, 12.497], [4.21, 3.451, 8.717], [7.242, 0.942, 9.595], [8.312, 1.758, 10.435], [0.991, 9.36, 9.047], [6.241, 9.928, 11.143], [0.987, 2.714, 5.303], [4.554, 3.49, 10.332], [1.383, 4.032, 7.454], [1.86, 5.415, 5.292], [4.829, 0.07, 7.58], [1.018, 3.035, 9.934], [0.14, 10.442, 9.897], [2.594, 0.757, 6.376], [7.766, 3.491, 6.372], [5.453, 8.55, 11.251], [0.278, 0.039, 5.496], [2.464, 6.873, 5.762], [4.201, 0.78, 14.73], [0.528, 1.597, 7.685], [10.377, 7.408, 10.945], [1.073, 1.298, 6.155], [10.046, 4.662, 17.391], [0.477, 4.883, 14.89], [8.346, 8.396, 19.318], [2.55, 8.371, 22.998], [1.08, 8.374, 21.604], [4.723, 1.964, 17.322], [9.051, 8.382, 21.397], [2.552, 1.369, 22.997], [2.747, 6.583, 17.057], [2.823, 0.291, 18.14], [9.961, 3.155, 19.643], [1.405, 10.122, 23.419], [9.384, 9.315, 17.631], [2.551, 4.867, 22.995], [10.468, 3.12, 21.882], [1.976, 5.133, 18.363], [7.805, 4.872, 22.982], [3.849, 6.62, 23.368], [5.214, 6.621, 21.892], [4.069, 1.452, 19.246], [3.848, 10.12, 23.373], [7.385, 9.047, 15.049], [10.007, 6.67, 19.665], [6.234, 6.383, 15.906], [9.051, 1.371, 21.4], [2.34, 8.147, 18.571], [1.083, 4.87, 21.599], [5.212, 10.121, 21.895], [8.948, 5.058, 19.233], [0.31, 1.232, 17.981], [4.958, -0.263, 19.789], [4.754, 6.512, 19.709], [3.797, 8.375, 21.412], [8.978, 6.439, 15.773], [9.415, 1.807, 15.58], [5.064, 3.17, 19.77], [2.816, 6.658, 14.934], [6.326, 8.372, 21.599], [5.215, 3.12, 21.892], [6.078, 6.253, 17.862], [10.54, 10.033, 19.824], [6.329, 1.369, 21.605], [7.206, 4.366, 17.927], [10.47, 6.622, 21.881], [1.022, 9.632, 18.116], [9.102, 6.624, 23.35], [6.658, 10.119, 23.417], [7.804, 8.373, 22.984], [9.054, 4.873, 21.397], [5.795, 10.17, 14.398], [1.404, 3.121, 23.419], [9.1, 10.124, 23.36], [3.801, 1.368, 21.411], [2.513, 2.836, 19.303], [0.96, 3.201, 18.055], [6.796, 0.924, 15.616], [7.806, 1.37, 22.988], [10.466, 10.124, 21.885], [3.849, 3.117, 23.368], [4.376, 8.451, 19.097], [9.167, 1.089, 19.294], [6.329, 4.872, 21.598], [6.659, 3.125, 23.413], [1.407, 6.619, 23.413], [7.53, 6.416, 19.377], [9.099, 3.123, 23.353], [3.649, 4.613, 19.354], [3.8, 4.867, 21.412], [6.596, 2.703, 16.839], [1.082, 1.372, 21.603], [6.66, 6.623, 23.412], [8.663, 3.327, 13.309], [1.675, 9.909, 16.151], [8.614, 0.046, 16.067], [9.399, 10.585, 11.405], [6.437, 8.298, 18.446], [7.863, -0.308, 19.805], [9.556, 4.014, 11.108], [4.382, 7.708, 17.238], [9.992, 9.802, 14.658], [4.371, 5.114, 17.554], [2.949, 1.198, 16.173], [2.241, 1.994, 11.701], [4.634, 8.524, 14.06], [1.829, 5.417, 13.206], [0.814, 6.94, 16.639], [7.955, 1.543, 17.772], [1.523, 1.106, 14.341], [10.439, 2.678, 14.195], [7.487, 7.027, 14.712], [6.094, 3.512, 12.486], [6.696, 3.636, 15.091], [0.95, 3.696, 12.67], [3.452, 4.13, 12.633]]}, "run_times": ["melt and quench of 2 cells with the learned potential PET-MAD, 64 runs (166 atoms): 2,000 to 5,212 s each on 4 vCPUs (AMD EPYC, Intel Xeon).", "r²SCAN relaxation, 128 runs (166 atoms): 101 to 847 s each on 16 vCPUs (AMD EPYC, Intel Xeon).", "HSE06 single point, 4 runs (166 atoms): 490 to 643 s each on 16 vCPUs (AMD EPYC)."]}